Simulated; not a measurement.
{"material": "amorphous SiO₂/largely crystalline HfO₂ with an oxide layer of 75% Al and 25% Ti", "family": "dipole layers between amorphous silica and largely crystalline hafnia", "design": {"dopant": "Al", "codopant": "Ti", "share": 25}, "added_cations_1e14_per_cm2": {"Al": 5.44, "Ti": 1.81}, "method": "Learned potentials made this structure. NEP89 quenched the two films, and PET-MAD relaxed them, and then, with every mass set to 25 u, melted the middle of the stack at 5000 K, held it at 3200 K for 4.5 ps, cooled it to 1400 K in 9 ps and then to 100 K, and relaxed it. r²SCAN at 500 eV (PAW, Γ point, dipole correction) then relaxed it for up to 12 steps, towards 0.12 eV/Å. Atoms tagged 0 stayed where the potentials put them, and those tagged 2 moved as one body. The undoped stacks' and crystalline oxides' values were calculated beforehand in the DFT code, with the same PAW files. A threshold shift is the vacuum step of a blank, which is the same stack with a layer of HfO₂, less this stack's.", "check_against_measurements": "This method missed its check: for six elements, differences between mean shifts were 0.32 V off, where 0.25 was allowed and predicting no change gives 0.44. That supports a large change's direction, and not its size. The other quantities are unchecked. Measured with Al alone, in other stacks: +40 mV for each 10¹⁴/cm² (Suarez-Segovia et al., IEEE Electron Device Letters), and +0.12 V for 0.56 nm of its oxide (Zheng et al., IEEE Transactions on Electron Devices, 2022). Measured with Ti alone, in other stacks: about +0.25 V for 1 nm of its oxide (Maeng et al., Applied Physics Letters 96, 082905, 2010).", "limits": "There is no silicon channel, gate metal or fixed charge, and the layer was put at the interface by hand. The potentials have no explicit long-range electrostatics. PET-MAD's energies favour large dipoles more than r²SCAN's do, so it probably exaggerates differences between layers. The slab's free faces can set its gap. The melt's height is fixed by an assumed volume for each oxide, which the added thickness mostly repeats.", "note": "This is one small glass. Its step scatters from glass to glass by 0.6 to 1.2 V, depending on the layer, so only the mean of many is a prediction. A state's shares are as the DFT code divides it among the atoms, and another division would give other shares.", "zero_of_the_shifts": "The blank only adds HfO₂ to HfO₂, which should shift nothing, yet its vacuum step lies 0.26 ± 0.05 V from that of the stack with no layer, for an unknown cause. So the zero of these shifts is unsure by about that much, and those from the blank were mostly more negative than the measured ones.", "threshold_shift_of_all_cells_V": {"mean": 0.167, "standard_error": 0.069, "cells": 128, "mean_from_the_stack_with_no_layer": 0.431}, "r2SCAN": {"vacuum_step_hafnia_less_silica_eV": 0.823, "slab_gap_eV": 2.356, "highest_filled_state_shares": {"Si": 0.0, "O": 0.95, "Hf": 0.05, "Al": 0.0, "Ti": 0.0}, "lowest_empty_state_shares": {"Si": 0.42, "O": 0.5, "Hf": 0.0, "Al": 0.0, "Ti": 0.07}, "threshold_shift_V": -2.607, "largest_force_left_eV_per_angstrom": 0.09, "dopants": {"Al": {"effective_coordination_number": 4.56, "oxygen_bond_angstrom": 1.831, "share_of_its_oxygens_on_Si": 0.5, "share_of_its_oxygens_on_Hf": 0.5}, "Ti": {"effective_coordination_number": 4.34, "oxygen_bond_angstrom": 1.866, "share_of_its_oxygens_on_Si": 0.33, "share_of_its_oxygens_on_Hf": 0.44}}, "Si_O_Si_bridges": 40, "oxygens_on_one_Si": 15, "O_O_bonds": 0}, "structure_from_the_learned_potentials": {"cell_angstrom": [10.5, 10.5, 29.0], "elements": "Si Si Si O O Si O Si O O O O O Si O Si O Si O O O Si O O Si O O O O O Si Si Si O Si Si O Si O O O O Si O Si O O O O O Si Si O O O Si Si O O O Si O O Si O O O O O O O O O O Hf O Hf Hf Hf O O Hf O O O O O O Hf Hf O Hf Hf O O Hf Hf O O Hf Hf Hf O O O Hf O Hf O Hf Hf O O O O O Hf O O Hf O O O O O O O O O O Hf O O O O O Hf O O Hf O O O Hf O O O O O O Al O Al Al O O Ti O Ti Al Al Al O O O", "tags": "011111111000010101011101111100100011001111100111110000000001000010010111211122221121122112212122121221212111221211121122111121211211222121222221111111111111111111111", "positions_angstrom": [[6.223, 4.49, 6.761], [5.327, 4.335, 9.526], [8.819, 2.362, 11.222], [4.506, 4.078, 13.127], [6.569, 9.709, 10.789], [2.956, 4.563, 13.373], [1.11, 4.803, 9.565], [2.377, 5.444, 10.335], [2.963, 5.871, 14.289], [4.187, 0.811, 6.11], [7.568, 8.087, 6.212], [6.368, 3.982, 8.289], [7.666, 4.291, 6.013], [5.72, 7.784, 13.3], [9.73, 7.758, 7.693], [6.217, 0.735, 11.367], [4.166, 2.169, 8.304], [7.937, 10.303, 15.146], [9.373, 4.705, 7.947], [0.748, 2.58, 16.392], [6.069, 0.981, 12.905], [2.328, 9.802, 13.023], [4.89, 8.663, 6.565], [10.114, 2.028, 14.364], [9.987, 0.797, 13.33], [3.847, 4.949, 9.49], [7.406, 1.717, 10.787], [1.174, 10.422, 16.004], [3.679, 10.112, 8.404], [10.27, 10.38, 7.421], [6.931, 9.476, 9.22], [9.988, 9.17, 8.434], [6.169, 7.696, 7.021], [6.127, 0.39, 8.586], [8.621, 4.799, 13.187], [5.703, 4.97, 12.529], [9.416, 6.224, 5.663], [9.2, 7.764, 6.158], [10.407, 8.24, 11.404], [2.007, 3.433, 14.05], [3.67, 6.48, 17.356], [2.179, 7.042, 10.298], [1.306, 8.423, 10.564], [8.571, 9.499, 9.112], [10.389, 3.931, 8.96], [4.807, 9.086, 13.103], [9.473, 3.183, 10.017], [8.713, 3.408, 12.416], [2.45, 4.871, 11.823], [9.838, 1.218, 11.774], [9.216, 4.729, 6.317], [3.746, 9.859, 6.784], [6.428, 7.874, 8.644], [5.076, 3.48, 6.155], [2.205, 9.547, 6.243], [0.645, 10.102, 6.087], [0.906, 2.618, 6.418], [0.977, 9.071, 9.055], [0.717, 1.18, 5.615], [6.004, 4.364, 10.951], [3.995, 2.358, 6.684], [5.842, 6.102, 6.722], [2.51, 2.918, 6.292], [4.596, 0.791, 9.067], [4.76, 1.124, 10.625], [0.59, 2.769, 8.038], [10.373, 3.712, 5.741], [2.272, 9.403, 11.449], [10.183, 8.895, 5.392], [9.684, 4.854, 14.4], [8.768, 10.26, 13.704], [5.289, 6.521, 12.318], [9.808, 4.595, 21.786], [6.407, 9.765, 15.011], [8.222, 4.613, 18.059], [6.268, 0.159, 18.071], [1.059, 0.46, 22.079], [6.308, 8.368, 23.175], [2.804, 3.122, 23.178], [6.308, 9.842, 21.786], [5.258, 2.936, 18.546], [9.694, 7.202, 19.448], [6.308, 1.87, 21.593], [0.832, 0.77, 19.829], [4.632, 0.58, 20.002], [4.556, 1.825, 23.551], [1.058, 1.83, 23.551], [8.148, 0.578, 19.915], [6.31, 1.653, 19.492], [9.808, 3.124, 23.178], [2.809, 9.845, 21.792], [8.114, 9.699, 18.184], [6.305, 3.12, 23.177], [1.216, 7.689, 16.23], [1.058, 7.078, 23.551], [9.811, 8.373, 23.18], [4.27, 9.937, 18.383], [2.808, 1.872, 21.592], [4.698, 8.25, 19.446], [4.558, 0.458, 22.077], [4.556, 5.707, 22.071], [1.056, 10.256, 18.091], [6.311, 7.118, 21.589], [7.912, 3.054, 19.311], [8.054, 1.825, 23.549], [3.185, 7.318, 15.624], [10.006, 7.682, 14.445], [9.717, 2.027, 19.543], [8.059, 7.075, 23.544], [1.057, 5.712, 22.075], [6.341, 7.057, 19.316], [1.054, 4.272, 23.604], [6.359, 5.43, 17.902], [7.942, 1.274, 15.699], [0.907, 5.078, 16.149], [4.556, 4.266, 23.599], [2.771, 1.578, 15.845], [1.011, 6.514, 19.888], [9.814, 1.874, 21.594], [2.809, 8.371, 23.178], [4.638, 5.765, 19.875], [6.723, 8.127, 17.543], [9.636, 0.948, 17.773], [2.394, 8.869, 18.714], [8.056, 4.268, 23.6], [8.146, 5.838, 19.875], [9.81, 9.845, 21.791], [7.928, 8.351, 19.686], [3.112, 3.425, 16.806], [6.307, 4.592, 21.786], [2.93, 6.974, 19.369], [2.526, 4.828, 18.83], [4.559, 7.073, 23.544], [2.807, 7.122, 21.591], [9.819, 7.124, 21.592], [9.409, 6.325, 17.503], [8.057, 5.707, 22.073], [2.865, 0.783, 17.706], [2.805, 4.594, 21.789], [8.058, 0.457, 22.078], [4.56, 9.515, 23.602], [8.056, 9.517, 23.603], [1.06, 9.52, 23.608], [4.406, 4.559, 18.037], [7.014, 4.908, 13.457], [10.091, 8.918, 18.514], [4.584, 1.212, 15.458], [3.168, 0.547, 13.559], [5.393, 7.261, 14.86], [0.706, 10.202, 13.425], [4.974, 0.204, 14.037], [2.29, 8.575, 14.101], [10.358, 6.514, 15.966], [5.862, 8.464, 16.086], [8.689, 9.337, 16.202], [7.35, 7.968, 13.081], [1.408, 4.047, 17.589], [4.221, 8.966, 16.475], [9.155, 7.788, 12.777], [9.43, 1.986, 16.266], [0.459, 3.679, 14.921], [0.756, 8.986, 15.036], [8.765, 3.584, 16.548], [10.456, 3.728, 18.749], [9.049, 6.074, 12.264]]}, "structure_after_r2SCAN": {"cell_angstrom": [10.5, 10.5, 29.0], "elements": "Si Si Si O O Si O Si O O O O O Si O Si O Si O O O Si O O Si O O O O O Si Si Si O Si Si O Si O O O O Si O Si O O O O O Si Si O O O Si Si O O O Si O O Si O O O O O O O O O O Hf O Hf Hf Hf O O Hf O O O O O O Hf Hf O Hf Hf O O Hf Hf O O Hf Hf Hf O O O Hf O Hf O Hf Hf O O O O O Hf O O Hf O O O O O O O O O O Hf O O O O O Hf O O Hf O O O Hf O O O O O O Al O Al Al O O Ti O Ti Al Al Al O O O", "tags": "011111111000010101011101111100100011001111100111110000000001000010010111211122221121122112212122121221212111221211121122111121211211222121222221111111111111111111111", "positions_angstrom": [[6.223, 4.49, 6.761], [5.289, 4.211, 9.489], [8.891, 2.21, 11.181], [4.487, 3.797, 13.047], [6.543, 9.645, 10.761], [2.916, 4.298, 13.206], [1.106, 4.827, 9.488], [2.426, 5.393, 10.224], [2.975, 5.573, 14.148], [4.187, 0.811, 6.11], [7.568, 8.087, 6.212], [6.368, 3.982, 8.289], [7.666, 4.291, 6.013], [5.764, 7.478, 13.11], [9.73, 7.758, 7.693], [6.232, 0.662, 11.36], [4.166, 2.169, 8.304], [8.069, 9.875, 14.976], [9.373, 4.705, 7.947], [0.964, 2.071, 16.183], [6.094, 0.782, 12.908], [2.393, 9.522, 12.97], [4.89, 8.663, 6.565], [10.154, 1.647, 14.223], [10.038, 0.465, 13.142], [3.857, 4.902, 9.372], [7.441, 1.62, 10.784], [1.279, 9.93, 15.853], [3.679, 10.112, 8.404], [10.27, 10.38, 7.421], [6.928, 9.463, 9.209], [9.988, 9.17, 8.434], [6.169, 7.696, 7.021], [6.127, 0.39, 8.586], [8.659, 4.592, 13.112], [5.686, 4.695, 12.463], [9.416, 6.224, 5.663], [9.2, 7.764, 6.158], [10.466, 8.023, 11.247], [1.854, 3.218, 13.721], [3.784, 5.971, 17.138], [2.283, 6.991, 10.148], [1.372, 8.32, 10.483], [8.571, 9.499, 9.112], [10.389, 3.931, 8.96], [4.856, 8.795, 12.982], [9.506, 3.139, 10.022], [8.833, 3.147, 12.465], [2.523, 4.751, 11.664], [9.888, 0.992, 11.611], [9.216, 4.729, 6.317], [3.746, 9.859, 6.784], [6.428, 7.874, 8.644], [5.076, 3.48, 6.155], [2.205, 9.547, 6.243], [0.645, 10.102, 6.087], [0.906, 2.618, 6.418], [0.977, 9.071, 9.055], [0.717, 1.18, 5.615], [5.953, 4.077, 10.899], [3.995, 2.358, 6.684], [5.842, 6.102, 6.722], [2.51, 2.918, 6.292], [4.596, 0.791, 9.067], [4.777, 1.105, 10.624], [0.59, 2.769, 8.038], [10.373, 3.712, 5.741], [2.362, 9.268, 11.361], [10.183, 8.895, 5.392], [9.718, 4.697, 14.354], [8.817, 9.91, 13.478], [5.284, 6.231, 12.128], [9.988, 3.982, 21.556], [6.553, 9.317, 14.846], [8.381, 4.061, 17.792], [6.44, -0.39, 17.858], [1.239, -0.152, 21.849], [6.488, 7.756, 22.946], [2.984, 2.509, 22.948], [6.488, 9.23, 21.557], [5.384, 2.409, 18.413], [9.856, 6.616, 19.228], [6.487, 1.257, 21.363], [0.993, 0.178, 19.634], [4.815, 0.016, 19.784], [4.736, 1.213, 23.321], [1.238, 1.218, 23.321], [8.329, 0.001, 19.686], [6.484, 1.096, 19.27], [9.988, 2.511, 22.948], [2.989, 9.232, 21.562], [8.28, 9.132, 17.991], [6.485, 2.508, 22.948], [1.207, 7.206, 16.003], [1.238, 6.466, 23.322], [9.991, 7.76, 22.95], [4.437, 9.392, 18.204], [2.988, 1.26, 21.363], [4.88, 7.691, 19.222], [4.737, -0.154, 21.848], [4.735, 5.094, 21.841], [1.211, 9.67, 17.925], [6.491, 6.506, 21.359], [8.095, 2.453, 18.965], [8.234, 1.213, 23.319], [3.203, 6.936, 15.521], [10.038, 7.329, 14.174], [9.901, 1.463, 19.342], [8.239, 6.463, 23.315], [1.237, 5.099, 21.845], [6.507, 6.49, 19.087], [1.234, 3.66, 23.375], [6.533, 4.875, 17.609], [8.085, 0.814, 15.604], [1.037, 4.608, 16.022], [4.736, 3.654, 23.369], [2.921, 1.043, 15.762], [1.179, 5.936, 19.617], [9.994, 1.262, 21.364], [2.988, 7.758, 22.948], [4.837, 5.2, 19.627], [6.894, 7.588, 17.298], [9.836, 0.408, 17.579], [2.568, 8.273, 18.466], [8.236, 3.655, 23.37], [8.317, 5.228, 19.62], [9.99, 9.232, 21.561], [8.086, 7.768, 19.471], [3.292, 2.94, 16.542], [6.487, 3.98, 21.556], [3.105, 6.401, 19.166], [2.741, 4.239, 18.634], [4.739, 6.461, 23.315], [2.986, 6.509, 21.361], [9.998, 6.512, 21.362], [9.493, 5.804, 17.272], [8.236, 5.094, 21.844], [2.993, 0.239, 17.591], [2.984, 3.982, 21.56], [8.237, -0.156, 21.848], [4.74, 8.903, 23.373], [8.236, 8.904, 23.374], [1.24, 8.908, 23.378], [4.593, 4.011, 17.782], [7.038, 4.655, 13.344], [10.236, 8.346, 18.317], [4.774, 0.725, 15.47], [3.236, 0.228, 13.596], [5.511, 6.847, 14.626], [0.765, 9.904, 13.27], [5.099, -0.17, 13.996], [2.318, 8.226, 13.944], [10.395, 5.973, 15.703], [5.998, 7.982, 15.883], [8.896, 8.881, 15.951], [7.373, 7.67, 12.8], [1.58, 3.528, 17.406], [4.364, 8.504, 16.264], [9.189, 7.518, 12.566], [9.637, 1.453, 16.104], [0.437, 3.287, 14.826], [0.749, 8.556, 14.874], [9.116, 3.127, 16.252], [10.651, 3.168, 18.558], [9.099, 5.774, 12.089]]}, "run_times": ["melt and quench of 2 cells with the learned potential PET-MAD, 64 runs (165 atoms): 2,324 to 6,083 s each on 4 vCPUs (AMD EPYC, Intel Xeon).", "r²SCAN relaxation, 128 runs (165 atoms): 109 to 715 s each on 16 vCPUs (AMD EPYC, Intel Xeon).", "HSE06 single point, 4 runs (165 atoms): 461 to 932 s each on 16 vCPUs (AMD EPYC, Intel Xeon)."]}